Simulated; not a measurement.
{"material": "amorphous SiO₂/largely crystalline HfO₂ with an oxide layer of 50% P and 50% Yb, at 3.6×10¹⁴ cations/cm²", "family": "thinner and thicker dipole layers between amorphous silica and largely crystalline hafnia", "design": {"dopant": "P", "codopant": "Yb", "share": 50, "cations": 4}, "added_cations_1e14_per_cm2": {"P": 1.81, "Yb": 1.81}, "method": "Learned potentials made this structure. NEP89 quenched the two films, and PET-MAD relaxed them, and then, with every mass set to 25 u, melted the middle of the stack at 5000 K, held it at 3200 K for 4.5 ps, cooled it to 1400 K in 9 ps and then to 100 K, and relaxed it. r²SCAN in VASP at 420 eV (PAW, Γ point, dipole correction) then relaxed it for up to 12 steps, towards 0.12 eV/Å. Atoms tagged 0 stayed where the potentials put them, and those tagged 2 moved as one body. A threshold shift is the vacuum step of a blank, which is the same stack with a layer of HfO₂, less this stack's. The learned potential is poor for open 4f shells, so it melted Lu in place of Yb, and only the DFT relaxation tells the two apart. There Yb is trivalent, with its 4f electrons held in the core, so their levels are left out of the gap. In trials with P alone, at eight cations a cell, no chain of bonds joined the silica to the hafnia in 3 of 16 cells. The shift of such a cell is that of two separate faces with the oxide between them, and not of a bonded gate stack. Our DFT code has no PAW file of Eu, Gd or Yb with 4f in the core, so VASP calculated these cells. The undoped ones are our DFT code's. The blank's layer has as many cations as this one. What HSE06 adds to the blank is taken from a blank with eight. No cell was tested for whether bonds still join the silica to the hafnia.", "check_against_measurements": "At this dose the method failed its check. With La, Al and Y, mean shifts from the blank were 0.165 V off, where predicting no shift gives 0.166, though the three came out in the measured order. From the stack with no layer, which wasn't the check's zero, they were 0.05 V off. The measured values were interpolated or scaled from other doses, and the other elements and quantities are unchecked at this one. No measured shift was compared for P. No measured shift was compared for Yb.", "limits": "There is no silicon channel, gate metal or fixed charge, and the layer was put at the interface by hand. The potentials have no explicit long-range electrostatics. PET-MAD's energies favour large dipoles more than r²SCAN's do, so it probably exaggerates differences between layers. The slab's free faces can set its gap. The melt's height is fixed by an assumed volume for each oxide, which the added thickness mostly repeats.", "note": "This is one small glass. Its step scatters from glass to glass by 0.6 to 1.2 V, depending on the layer, so only the mean of many is a prediction. A state's shares are of its weight inside VASP's PAW spheres, and another division would give other shares.", "zero_of_the_shifts": "The blank only adds HfO₂ to HfO₂, which should shift nothing, yet its vacuum step lies 0.21 ± 0.05 V from that of the stack with no layer, for an unknown cause. So the zero of these shifts is unsure by about that much, and those from the blank were mostly more negative than the measured ones. This layer's mean shift is negative from the blank and positive from the stack with no layer, so the calculation doesn't show which way it moves a threshold.", "threshold_shift_of_all_cells_V": {"mean": -0.205, "standard_error": 0.078, "cells": 126, "mean_from_the_stack_with_no_layer": 0.014}, "r2SCAN": {"vacuum_step_hafnia_less_silica_eV": -0.932, "slab_gap_eV": 4.494, "highest_filled_state_shares": {"O": 0.95, "Si": 0.0, "Hf": 0.05, "P": 0.0, "Yb": 0.0}, "lowest_empty_state_shares": {"O": 0.13, "Si": 0.0, "Hf": 0.86, "P": 0.0, "Yb": 0.01}, "threshold_shift_V": -0.257, "largest_force_left_eV_per_angstrom": 0.097, "dopants": {"P": {"effective_coordination_number": 3.94, "oxygen_bond_angstrom": 1.535, "share_of_its_oxygens_on_Si": 0.25, "share_of_its_oxygens_on_Hf": 0.5}, "Yb": {"effective_coordination_number": 5.22, "oxygen_bond_angstrom": 2.217, "share_of_its_oxygens_on_Si": 0.27, "share_of_its_oxygens_on_Hf": 0.64}}, "Si_O_Si_bridges": 45, "oxygens_on_one_Si": 6, "O_O_bonds": 0}, "structure_from_the_learned_potentials": {"cell_angstrom": [10.5, 10.5, 28.0], "elements": "O O Si O O O O O O O Si O O O Si Si O O Si Si O O Si Si O O Si O Si Si O Si Si Si Si Si O Si Si O Si O Si O O O O O Si O O O O O O Si O O O O O O O Si O O Si O O O O O O Hf Hf Hf O O O Hf O O O O O Hf O O O Hf Hf Hf O O O Hf O O O O O Hf O O O O O O O Hf O O O O Hf O Hf O O Hf Hf O O O Hf O O O O O Hf O Hf Hf Hf Hf O Hf O O O Hf O Hf P O O O O O O Yb P O Yb O", "tags": "101000101101001011110110100000111000111111111010111100001000001000010111221122212111221111121222212112122121221211111212211122222221111211122221111111111111", "positions_angstrom": [[8.483, 8.434, 9.996], [10.096, 2.97, 5.982], [0.99, 9.822, 11.226], [10.276, 7.886, 8.105], [8.275, 9.634, 7.461], [0.673, 5.413, 7.223], [8.417, 4.752, 10.259], [6.567, 9.819, 5.316], [1.17, 6.264, 9.65], [1.73, 0.43, 12.15], [7.968, 6.648, 6.33], [8.636, 4.025, 15.366], [10.433, 0.871, 7.526], [6.603, 4.826, 8.323], [3.518, 8.19, 10.843], [10.237, 1.318, 5.971], [5.284, 3.838, 13.193], [7.812, 4.316, 13.011], [7.392, 1.732, 10.82], [0.904, 4.038, 12.376], [8.426, 7.992, 5.475], [6.578, 2.823, 9.959], [5.506, 2.25, 13.361], [3.906, 7.888, 7.881], [1.829, 5.311, 12.073], [9.047, 0.356, 5.347], [1.273, 0.52, 8.357], [5.052, 3.951, 6.501], [8.095, 9.594, 5.849], [8.754, 8.41, 8.413], [6.214, 6.381, 13.418], [2.342, 5.591, 10.548], [3.085, 2.715, 9.513], [2.573, 0.771, 5.817], [4.541, 2.48, 6.952], [5.128, 10.182, 5.982], [1.973, 8.538, 11.28], [2.739, 1.66, 12.35], [8.361, 9.476, 11.223], [7.556, 9.176, 12.595], [6.872, 4.441, 9.856], [3.59, 6.574, 10.78], [6.326, 4.989, 12.687], [2.882, 4.294, 9.742], [0.346, 3.737, 10.879], [2.347, 10.496, 7.253], [6.658, 1.692, 12.304], [4.578, 6.407, 7.732], [9.508, 3.587, 10.0], [1.804, 2.837, 12.97], [6.084, 5.146, 11.082], [8.932, 2.216, 10.657], [7.896, 7.128, 7.9], [5.435, 1.147, 6.664], [3.135, 2.264, 6.156], [9.962, 4.317, 6.944], [7.529, 0.179, 10.464], [4.354, 2.448, 8.558], [2.32, 7.533, 7.642], [6.473, 6.124, 5.973], [8.878, 5.3, 6.22], [1.109, 0.936, 5.136], [3.958, 8.631, 9.332], [0.96, 6.769, 8.117], [9.624, 3.639, 8.391], [4.681, 8.892, 6.867], [5.628, 5.337, 7.124], [1.786, 1.978, 8.905], [3.78, 10.468, 5.058], [9.925, 9.776, 11.661], [3.41, 2.057, 10.942], [0.961, 10.127, 9.626], [5.789, 5.641, 20.932], [7.044, 2.139, 22.513], [8.868, 3.882, 17.427], [5.62, 2.042, 18.682], [8.512, 5.643, 21.118], [5.789, 2.14, 20.931], [5.752, 0.39, 22.888], [3.179, 7.513, 16.453], [5.75, 7.396, 22.887], [9.477, 7.541, 15.76], [4.979, 3.926, 19.174], [0.346, 9.129, 14.343], [0.497, 3.892, 22.88], [9.628, 7.392, 21.406], [6.68, 0.056, 17.99], [9.86, 7.22, 19.305], [10.092, 5.538, 17.357], [4.524, 0.39, 15.79], [8.563, 0.581, 17.697], [7.046, 9.138, 22.513], [7.544, 2.442, 18.017], [3.264, 2.142, 21.127], [5.792, 9.136, 20.93], [9.626, 3.891, 21.405], [0.498, 0.391, 22.88], [9.288, 9.129, 17.878], [8.514, 9.14, 21.119], [6.818, 7.696, 18.221], [8.963, 0.291, 15.786], [4.376, 7.394, 21.418], [4.206, 9.218, 17.104], [8.193, 7.39, 22.936], [2.938, 3.892, 22.94], [4.526, 7.39, 19.362], [5.75, 3.894, 22.888], [1.886, 3.856, 18.661], [8.191, 3.892, 22.932], [1.788, 9.14, 22.513], [9.843, 3.807, 19.276], [0.496, 7.391, 22.88], [1.493, 0.363, 18.122], [7.473, 5.321, 17.819], [8.685, 7.145, 17.643], [2.706, 0.555, 15.249], [0.833, 2.175, 18.848], [0.54, 5.636, 20.924], [6.001, 9.7, 14.782], [1.79, 5.639, 22.512], [7.045, 5.642, 22.513], [1.833, 7.333, 18.406], [4.592, 1.849, 17.069], [9.002, 2.178, 13.68], [9.627, 0.392, 21.407], [3.261, 9.144, 21.127], [2.937, 0.392, 22.942], [3.262, 5.643, 21.126], [0.536, 2.139, 20.925], [8.193, 0.39, 22.935], [4.378, 0.392, 21.418], [9.794, 0.572, 19.345], [5.508, 8.233, 13.524], [0.627, 9.087, 18.719], [5.43, 9.14, 18.759], [4.378, 3.894, 21.416], [1.438, 6.924, 15.318], [5.576, 5.805, 18.587], [4.346, 6.071, 17.065], [0.538, 9.137, 20.925], [8.51, 2.141, 21.119], [1.79, 2.141, 22.512], [2.936, 7.392, 22.94], [0.908, 5.574, 18.863], [8.897, 3.657, 13.921], [4.561, 0.41, 19.387], [10.181, 2.172, 17.16], [4.552, 8.793, 11.902], [6.083, 1.728, 14.763], [4.089, 1.454, 13.24], [4.009, 7.851, 14.712], [0.769, 0.394, 15.809], [0.389, 8.04, 15.392], [1.049, 8.888, 16.612], [7.726, 0.344, 14.12], [10.224, 4.362, 13.456]]}, "structure_after_r2SCAN": {"cell_angstrom": [10.5, 10.5, 28.0], "elements": "O O Si O O O O O O O Si O O O Si Si O O Si Si O O Si Si O O Si O Si Si O Si Si Si Si Si O Si Si O Si O Si O O O O O Si O O O O O O Si O O O O O O O Si O O Si O O O O O O Hf Hf Hf O O O Hf O O O O O Hf O O O Hf Hf Hf O O O Hf O O O O O Hf O O O O O O O Hf O O O O Hf O Hf O O Hf Hf O O O Hf O O O O O Hf O Hf Hf Hf Hf O Hf O O O Hf O Hf P O O O O O O Yb P O Yb O", "tags": "101000101101001011110110100000111000111111111010111100001000001000010111221122212111221111121222212112122121221211111212211122222221111211122221111111111111", "positions_angstrom": [[8.499, 8.426, 9.997], [10.096, 2.97, 5.982], [1.046, 9.819, 11.217], [10.276, 7.886, 8.105], [8.275, 9.634, 7.461], [0.673, 5.413, 7.223], [8.439, 4.753, 10.254], [6.567, 9.819, 5.316], [1.174, 6.289, 9.659], [1.793, 0.455, 12.097], [7.968, 6.648, 6.33], [8.709, 4.07, 15.364], [10.433, 0.871, 7.526], [6.603, 4.826, 8.323], [3.581, 8.191, 10.844], [10.237, 1.318, 5.971], [5.341, 3.849, 13.21], [7.865, 4.317, 13.013], [7.432, 1.725, 10.805], [0.951, 4.046, 12.374], [8.426, 7.992, 5.475], [6.618, 2.809, 9.936], [5.566, 2.258, 13.35], [3.906, 7.888, 7.881], [1.899, 5.296, 12.052], [9.047, 0.356, 5.347], [1.273, 0.52, 8.357], [5.052, 3.951, 6.501], [8.095, 9.594, 5.849], [8.754, 8.41, 8.413], [6.296, 6.407, 13.404], [2.37, 5.606, 10.52], [3.081, 2.743, 9.497], [2.573, 0.771, 5.817], [4.541, 2.48, 6.952], [5.128, 10.182, 5.982], [2.045, 8.549, 11.296], [2.785, 1.69, 12.343], [8.412, 9.472, 11.223], [7.618, 9.183, 12.605], [6.892, 4.432, 9.851], [3.629, 6.575, 10.745], [6.379, 4.998, 12.693], [2.865, 4.328, 9.655], [0.374, 3.744, 10.884], [2.347, 10.496, 7.253], [6.719, 1.7, 12.294], [4.578, 6.407, 7.732], [9.538, 3.593, 10.002], [1.828, 2.837, 12.994], [6.114, 5.13, 11.088], [8.97, 2.215, 10.645], [7.896, 7.128, 7.9], [5.435, 1.147, 6.664], [3.135, 2.264, 6.156], [9.962, 4.317, 6.944], [7.581, 0.171, 10.458], [4.354, 2.448, 8.558], [2.32, 7.533, 7.642], [6.473, 6.124, 5.973], [8.878, 5.3, 6.22], [1.109, 0.936, 5.136], [3.988, 8.642, 9.325], [0.96, 6.769, 8.117], [9.624, 3.639, 8.391], [4.681, 8.892, 6.867], [5.628, 5.337, 7.124], [1.788, 1.971, 8.917], [3.78, 10.468, 5.058], [9.978, 9.767, 11.645], [3.43, 2.16, 10.949], [0.993, 10.101, 9.612], [5.921, 5.708, 20.909], [7.176, 2.206, 22.49], [8.94, 3.955, 17.427], [5.723, 2.098, 18.668], [8.644, 5.71, 21.095], [5.922, 2.207, 20.908], [5.884, 0.457, 22.865], [3.286, 7.572, 16.443], [5.882, 7.463, 22.864], [9.578, 7.632, 15.776], [5.09, 3.987, 19.158], [0.414, 9.237, 14.352], [0.629, 3.959, 22.857], [9.76, 7.458, 21.383], [6.788, 0.119, 18.029], [9.967, 7.287, 19.29], [10.155, 5.606, 17.353], [4.623, 0.409, 15.788], [8.651, 0.649, 17.707], [7.178, 9.205, 22.49], [7.642, 2.507, 18.02], [3.396, 2.209, 21.104], [5.925, 9.203, 20.907], [9.759, 3.958, 21.382], [0.63, 0.458, 22.857], [9.377, 9.199, 17.908], [8.646, 9.207, 21.096], [6.906, 7.762, 18.19], [9.03, 0.344, 15.81], [4.508, 7.461, 21.395], [4.308, 9.259, 17.093], [8.326, 7.456, 22.913], [3.071, 3.958, 22.917], [4.645, 7.456, 19.352], [5.883, 3.961, 22.865], [1.944, 3.935, 18.606], [8.324, 3.958, 22.909], [1.921, 9.207, 22.49], [9.934, 3.876, 19.264], [0.629, 7.458, 22.857], [1.566, 0.453, 18.104], [7.566, 5.395, 17.818], [8.774, 7.223, 17.644], [2.808, 0.573, 15.247], [0.905, 2.26, 18.836], [0.672, 5.702, 20.901], [6.102, 9.719, 14.784], [1.922, 5.706, 22.489], [7.178, 5.708, 22.49], [1.913, 7.398, 18.374], [4.724, 1.872, 17.045], [9.07, 2.211, 13.698], [9.759, 0.459, 21.384], [3.394, 9.211, 21.104], [3.07, 0.459, 22.919], [3.395, 5.71, 21.103], [0.669, 2.206, 20.902], [8.325, 0.457, 22.912], [4.51, 0.459, 21.396], [9.897, 0.65, 19.336], [5.607, 8.256, 13.521], [0.718, 9.168, 18.705], [5.534, 9.199, 18.754], [4.511, 3.961, 21.393], [1.53, 7.047, 15.303], [5.677, 5.868, 18.569], [4.449, 6.142, 17.052], [0.671, 9.204, 20.902], [8.642, 2.207, 21.096], [1.923, 2.208, 22.489], [3.068, 7.458, 22.918], [0.98, 5.649, 18.84], [8.955, 3.69, 13.925], [4.669, 0.469, 19.374], [10.252, 2.25, 17.155], [4.639, 8.766, 11.898], [6.156, 1.733, 14.745], [4.153, 1.46, 13.198], [4.122, 7.884, 14.708], [0.859, 0.51, 15.818], [0.477, 8.148, 15.399], [1.117, 8.996, 16.611], [7.819, 0.366, 14.133], [10.272, 4.397, 13.445]]}, "run_times": ["melt and quench of 2 cells with the learned potential PET-MAD, 64 runs (156 atoms): 1,892 to 5,159 s each on 4 vCPUs (AMD EPYC, Intel Xeon).", "r²SCAN relaxation in VASP, 128 runs (156 atoms): 728 to 9,802 s each on 16 vCPUs (AMD EPYC, Intel Xeon).", "HSE06 single point in VASP, 4 runs (156 atoms): 1,035 to 1,265 s each on 16 vCPUs (AMD EPYC, Intel Xeon)."]}